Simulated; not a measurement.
{"formula": "Y3Ge4", "space_group": "Cmcm", "property": "dilute substitutional solute", "of": {"solute": "P"}, "method": {"name": "r²SCAN supercell, relaxed in a fixed cell and corrected for its strain", "program": "dft", "known_error": "In pure non-magnetic metals, plain r²SCAN missed 22 measured heats of solution by 0.13 eV on average and up to 0.5, 32 changes of volume by 0.6 Å³ and up to 3.8, with transition metals' the worst, and 18 bindings with a vacancy by 0.07 eV and up to 0.2, and all three heats at saturation were 0.3 to 0.7 eV too high; no compound was checked."}, "notes": ["One atom of P took the place of one of Ge or Y in a supercell of 70 atoms that repeats every 10.7 Å, and the atoms were relaxed in the fixed cell. Each of five unlike sites was calculated.", "An element's sites are numbered in the order in which the structure lists them."], "structure": {"cell": {"a": 4.076, "b": 10.673, "c": 14.266}, "sites": [["Y", "4c", 0, 0.0459, 0.25], ["Y", "8f", 0, 0.3308, 0.0966], ["Ge", "4a", 0, 0, 0], ["Ge", "4c", 0, 0.7729, 0.25], ["Ge", "8f", 0, 0.3797, 0.6091]], "relaxed_in": "r²SCAN", "starting_structure": "a calculated one from the Materials Project"}, "values": {"replaces": "Ge", "site": ["Ge", "8f", 0, 0.3797, 0.6091], "heat_of_solution_from_its_element_eV": -1.28, "chemical_potential_of_the_replaced_atom_for_that_heat_from_its_element_eV": -0.22, "heat_of_solution_at_saturation_eV": 0.73, "change_of_volume_Å3_per_solute_atom": -3.7}, "ground_state": {"method": "r²SCAN", "program": "dft", "energy_above_hull_meV_per_atom": 1, "magnetic_order": "none"}, "notes_on_the_results": {"notes": ["Its heat of solution on Ge3 is −1.28 eV, counted from black P (space group Cmce; measured enthalpies usually start from red P or else from white P, which lies higher), so dissolving it gives off heat. That is for the growth of the host that favours the solute most, with a chemical potential, counted from the element at 0 K, of −0.22 eV for Ge, in equilibrium with solid Y₂Ge₃ from our own calculations and solid YGe from the Materials Project. The heat would be −1.03 eV on Ge2, −0.68 eV on Ge1, 1.83 eV on Y1 and 2.39 eV on Y2, in the growth that favours each. At saturation the heat on Ge3 is 0.73 eV, with chemical potentials, counted from the elements at 0 K, of −2.01 eV for P and −0.22 eV for Ge, in equilibrium with solid YGe from the Materials Project and solid YP from the Materials Project. The higher the heat at saturation, the less dissolves.", "With the P on Ge3, relaxing moves the nearest atoms: 3 Ge by 0.08 to 0.32 Å outwards; 6 Y by between 0.11 Å inwards and 0.05 Å outwards. The P ends 0.20 Å off the site, and as nearest neighbours has 3 Ge at 2.47 to 3.34 Å and 6 Y at 2.88 to 3.16 Å. By the cell's stress and the host's bulk modulus, each atom of P would shrink the crystal by 3.7 Å³, or 17% of a mean atom's volume. The solute is set against the supercell relaxed without it, which lies 0.14 eV under the undistorted crystal. This state has no moments, and no run started with one on the solute.", "On Ge2 the P would change the volume by −6.7 Å³, and has 2 Ge at 2.66 Å and 7 Y at 2.83 to 3.14 Å. On Ge1 it would change the volume by −2.3 Å³, ends 0.80 Å off the site, and has 2 Ge at 2.49 Å. On Y2 it would change the volume by +1.7 Å³, ends 1.05 Å off the site, and has 3 Ge at 2.52 Å.", "With the P on Y1, a check fails. Of the 50 atoms over 5.0 Å away, it moves 2 by more than the 0.5 Å that is allowed. The largest such move is Ge's 0.63 Å, so the supercell may be too small for it, or the crystal unstable. That bears only on a much dearer site's figure.", "No site between the atoms was calculated. Each cell was relaxed again after the P had been pushed 0.3 Å off its place, so that no symmetry could hold it. That lowered the cell's energy by 0.42 eV for the lone P on Ge1 and 0.30 eV for the lone P on Y1, and the results above are for those forms. That relaxation also gained 0.05 eV for the lone P on Y2, but a later run or check failed there, so the results above leave that out. A lower form may still have been missed. Zero-point motion and the entropy of vibrations are left out."]}, "run_times": {"this_property": ["Choice of a supercell: 2 s on 16 vCPUs (Intel Xeon).", "r²SCAN single point, 18 runs: from 44 s (14 atoms, 480 k-points) to 4.7 min (70 atoms, 96 k-points) on 16 vCPUs (AMD EPYC), summing to 52 min.", "r²SCAN relaxation in a fixed cell, 18 runs (70 atoms, 18 k-points): from 36 s (4 steps) to 4.0 min (11 steps) on 16 vCPUs (AMD EPYC), summing to 36 min.", "Together these used 24 vCPU-hours.", "Its runs, timed or not, include those on the perfect crystal, but not any shared ones behind its elements' energies and its competing phases."]}}